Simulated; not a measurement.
{"formula": "Ag3IrCl2F6", "space_group": "C2/m", "property": "Bader charges", "method": {"name": "r²SCAN, with Bader's analysis of the density", "program": "our DFT code", "known_error": "In our tests on over 100 crystals, our DFT code's and VASP's mean charges of an element differed by 0.01 e in the median, and by about 0.3 e at most, in perchlorates, where our DFT code's match a calculation with all the electrons."}, "notes": ["Sites are numbered by element in the order of the structure's list, and are given only where an element's atoms differ by 0.05 e or more.", "A Bader charge is not an oxidation state: in a salt it's usually smaller, and in an alloy it also counts how the atoms share the space.", "Our own script averages the atoms' charges, and gives any maximum of the density on a bond between two like atoms of a non-metal or metalloid to those atoms.", "Electrons between the atoms, as in an electride, count as an atom's unless the density has a maximum there.", "The values leave out spin–orbit coupling.", "The remaining notes are on the crystal's structure and ground state.", "Without a U, r²SCAN can turn an insulating oxide or halide with moments into a metal.", "The magnetic orders were compared without spin–orbit coupling, which is strong on Ir, and can change which is lowest.", "r²SCAN can give a metal moments that are too large, or that the real one lacks, and can choose the wrong order."], "structure": {"cell": {"a": 13.126, "b": 6.729, "c": 4.565, "beta": 89.23}, "sites": [["Ag", "2a", 0, 0, 0], ["Ag", "4f", 0.25, 0.25, 0.5], ["Ir", "2d", 0, 0.5, 0.5], ["Cl", "4i", 0.1841, 0, 0.1578], ["F", "4i", 0.3827, 0, 0.7432], ["F", "8j", 0.067, 0.2911, 0.7141]], "relaxed_in": "r²SCAN", "starting_structure": "a calculated one from the Alexandria database"}, "values": {"mean_charges_e": {"Ag": 0.77, "Ir": 2.32, "Cl": -0.5, "F": -0.61}, "charges_of_unlike_sites_e": {"Ag1": 0.82, "Ag2": 0.75}, "mean_basin_volumes_Å3": {"Ag": 19.4, "Ir": 11.7, "Cl": 25.8, "F": 13.4}}, "ground_state": {"method": "r²SCAN", "program": "our DFT code", "energy_above_hull_meV_per_atom": 0, "magnetic_order": "antiferromagnetic"}, "notes_on_the_results": {"notes": ["The remaining notes are on the crystal's structure and ground state.", "Spin–orbit coupling takes the ground state's density of states at the Fermi level from 0.07 to 0.30 per eV per atom."]}, "run_times": {"this_property": ["Our DFT code, r²SCAN single point with Bader charges (24 atoms, 216 k-points, spin-polarised): 97 s on 16 vCPUs (Intel Xeon)."]}}